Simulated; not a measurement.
{"formula": "CsSmCdTe3", "space_group": "Cmcm", "property": "dielectric response", "method": {"name": "r²SCAN perturbation theory for the field, and r²SCAN+rVV10 finite displacements for the vibrations, at 0 K", "program": "our DFT code", "known_error": "In our tests against measurements, in r²SCAN, electronic permittivities of main-group and closed-shell compounds were typically 4% too high (65 crystals), and static ones under 20 were 4% off (85, mostly measured at room temperature), but no tested crystal had 4f in the core without being an oxide."}, "notes": ["The indices and the reflectance, at normal incidence, hold well below the gap and above the vibrations, and the polarisability is by Clausius and Mossotti's relation. A single permittivity is a mean over directions, and the single index and the reflectance follow from the mean electronic permittivity. The principal indices are listed lowest first, and the birefringence is their spread.", "Tensors have x along a and y in the plane of a and b, and a Born tensor is that of the atom at its site's listed position, with a row for each direction of the field. An element's sites are numbered in the structure's order.", "The listed frequencies are harmonic, at Γ and transverse, with each degenerate set given once. Stability away from Γ wasn't calculated.", "The values leave out spin–orbit coupling.", "The remaining notes are on the crystal's structure and ground state.", "Sm is calculated as trivalent, with its 4f electrons held in the core, so their moment and levels are left out. Its PAW file is pslibrary's, regenerated with an added f projector that was set by agreement with VASP.", "Sm's empty 4f level may really lie below the conduction band, and narrow the gap.", "The gap in r²SCAN+rVV10 is typically 20 to 30% too narrow, by our tests.", "With spin–orbit coupling a gap in r²SCAN+rVV10 is usually too narrow, so it needn't be nearer the real one than the gap without.", "The ground state's values with spin–orbit coupling are our DFT code's without it, plus the changes that VASP finds in r²SCAN, since our DFT code can't add it with our PAW files that hold 4f electrons in the core."], "caution": "The crystal's structure or ground state is in some doubt; see the notes after the results.", "structure": {"cell": {"a": 4.546, "b": 16.725, "c": 11.901}, "sites": [["Cs", "4c", 0, 0.2521, 0.25], ["Sm", "4a", 0, 0, 0], ["Cd", "4c", 0, 0.5403, 0.25], ["Te", "4c", 0, 0.9352, 0.25], ["Te", "8f", 0, 0.3734, 0.5489]], "relaxed_in": "r²SCAN+rVV10", "starting_structure": "a measured one from the Crystallography Open Database"}, "values": {"static_permittivity": 12.0, "electronic_permittivity": 6.14, "ionic_permittivity": 5.85, "refractive_index": 2.48, "principal_refractive_indices": [2.204, 2.594, 2.616], "birefringence": 0.412, "reflectance_below_the_gap": 0.181, "electronic_polarisability_Å3_per_formula_unit": 34.1, "static_permittivity_tensor": [[14.4, 0, 0], [0, 7.3, 0], [0, 0, 14.3]], "electronic_permittivity_tensor": [[6.73, 0, 0], [0, 4.86, 0], [0, 0, 6.84]], "born_charges_e": [{"site": "Cs", "mean": 1.42, "tensor": [[1.1, 0, 0], [0, 1.87, 0], [0, 0, 1.3]]}, {"site": "Sm", "mean": 3.7, "tensor": [[4.76, 0, 0], [0, 1.77, 0.34], [0, 0.3, 4.58]]}, {"site": "Cd", "mean": 1.56, "tensor": [[1.9, 0, 0], [0, 0.81, 0], [0, 0, 1.97]]}, {"site": "Te1", "mean": -2.26, "tensor": [[-2.23, 0, 0], [0, -1.19, 0], [0, 0, -3.37]]}, {"site": "Te2", "mean": -2.21, "tensor": [[-2.76, 0, 0], [0, -1.63, 0.08], [0, 0.14, -2.23]]}], "infrared_active_frequencies_cm-1": [27, 52, 55, 55, 56, 66, 68, 95, 97, 110, 119, 124, 126, 134, 162, 166], "permittivity_that_each_adds": [0.02, 0.02, 0.04, 0.17, 0.01, 0.45, 0.55, 0.0, 2.27, 1.74, 0.02, 0.05, 0.25, 0.09, 0.12, 0.05], "other_optical_frequencies_cm-1": [39, 39, 40, 46, 56, 56, 64, 87, 89, 97, 100, 107, 123, 124, 125, 140, 162], "highest_polar_longitudinal_frequency_cm-1": 170}, "ground_state": {"method": "r²SCAN+rVV10", "program": "our DFT code", "energy_above_hull_meV_per_atom": 0, "magnetic_order_without_4f_moments": "none"}, "notes_on_the_results": {"notes": ["Of the 5.85 that the ions add to the mean permittivity, 2.27 comes from the vibration at 97 cm⁻¹ (kinetic energy 56% Sm and 43% Te), 1.74 from that at 110 cm⁻¹ (46% Te, 41% Sm and 12% Cd) and 0.55 from that at 68 cm⁻¹ (80% Cs and 13% Te). The lowest vibration that adds 0.1 or more is at 55 cm⁻¹ (53% Cs, 28% Te and 18% Sm), and adds 0.17. The polar vibrations' mean frequency, weighted by what each adds and taken over inverse squares, is 91 cm⁻¹. That leaves out those under 55 cm⁻¹, which together add only 0.07.", "The lowest optical vibration's kinetic energy is 43% Te, 29% Sm and 27% Cs, and the highest one's 46% Cd, 41% Te and 13% Sm.", "The structure's symmetry forbids piezoelectricity.", "The remaining notes are on the crystal's structure and ground state.", "The ground state's band edges weren't searched for again with spin–orbit coupling, so its gap with that may be too wide."]}, "run_times": {"this_property": ["Our DFT code, r²SCAN+rVV10 finite-difference Γ-point phonons with their ground state (12 atoms, 48 k-points): 7.1 min on 16 vCPUs (AMD EPYC).", "Our DFT code, r²SCAN DFPT permittivity and Born charges with their ground state (12 atoms, 48 k-points, 256-point k-mesh for the field's response in a reduced basis): 5.4 min on 16 vCPUs (AMD EPYC).", "Together these used 3.3 vCPU-hours."]}}